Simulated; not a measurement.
{"defect": "interstitial H", "place": "2.7 Å inside the electrode from interface 1", "stack": "monoclinic HfO₂(010) between TiN(001) electrodes with 3.7 more O per nm²", "series": ["Interstitial H, in a stack of monoclinic HfO₂(010) between TiN(001) electrodes with 3.7 more O per nm², by its depth", "Interstitial H inside the electrode, for monoclinic HfO₂ between electrodes, by the electrode"], "model": "The clean cell has 296 atoms and an area of 107 Å², with sides of 10.6 and 10.7 Å. It repeats the electrode and the oxide with no vacuum, so it's a shorted capacitor with two interfaces, whose outer planes of metal are 21.8 Å apart. The electrode is 5 atomic planes of rock-salt TiN(001). It's strained by +2.5% and −3.0% in the plane, to fit the oxide, which has r²SCAN's lattice. The oxide has 4 O atoms beyond its formula for each interface. From interface 1 to 2, its planes of 8 cations have 12, 16, 16, 16, 16, 16, 16 and 12 O atoms before, between and after them. The learned potential PET-MAD annealed its faces from 2200 K, with springs that kept the electrode whole and the layers from mixing. r²SCAN took the lowest of 3 such stacks, tried 14 local disturbances on it (none of the last round lowered it by over 0.06 eV), and relaxed its atoms and period. It is one model, and a real interface has many structures. ", "method": "Plane-wave PAW DFT, with waves that fade out about a cutoff of 510 eV and end at 561, a shifted 2×2×1 k-mesh and 0.2 eV of Gaussian smearing, extrapolated to none. The meta-GGA r²SCAN relaxed all the atoms. The screened hybrid HSE06, the meta-GGA LAK and the GGA PBEsol are single points on its structures. Each functional's last run had a search for lower electronic states, and a free spin unless a note says otherwise. A hybrid gives the oxide the widest gap of these, and is the least suited to the metal. The learned potential PET-MAD tried it in 14 voids of this region, and relaxed 26 more starts around the best. r²SCAN relaxed 5 of the resulting forms. Before r²SCAN's lowest form was chosen, another learned potential relaxed 64 distortions of the best so far, and r²SCAN relaxed 3 of the new forms that it gave. The lattice is the clean stack's. Every formation energy includes r²SCAN's step to a 4×4×1 mesh, which is +0.07 eV. The oxide's band edges are its bulk's in the same functional, lined up by the potential at its inner atoms. The cell is neutral, so any charge on the defect comes from the electrodes, whose Fermi level sets it. Every value is for this cell's 9.4 × 10¹³ defects per cm², with no correction to a lone defect. Inside the oxide that density favours smaller charges, lowers a positive defect's levels and raises a negative one's. No value has vibrations or temperature.", "known_errors": "Against 10 measured barriers for electrons, in stacks with stoichiometric interfaces, HSE06 was 1.34 eV off on average (42% of their size), mostly too low. That failed our check, as it did no better between like cases than predicting no change. Against 8 measured barriers for electrons, in stacks with oxidised interfaces, HSE06 was 0.80 eV off on average (25% of their size), mostly too low. That failed our check, as it did no better between like cases than predicting no change. A defect's shift of the barrier had the measured sign in 9 of 9 cases in HSE06, as a median over sites, though 7 of those medians were under 0.1 eV. No formation energy or size of a shift was checked. Where this model's barriers differ from a real gate's, a defect inside the oxide can take another charge there, and its energy differs by about its charge times that. In r²SCAN, doubling the cell's area (at one k-point) lowered the formation energies of charged defects inside the oxide by 0.07 to 0.21 eV in HfO₂ (four cases, averaging 3.5% of their mean size) and by 0.4 to 0.5 eV in SiO₂ (three, 23%). It moved two in amorphous Al₂O₃ by −0.1 and +0.7 eV, the second of which had rebuilt the small cell's glass, and two at an interface by up to 0.06 eV. A harder search, from other random starts, agreed within 0.02 eV in 22 of 23 sampled cases, and lowered one O vacancy in a glass by 1.4 eV (23%). Both used only PET-MAD. Further starts from another learned potential lowered 5 of 50 cases by over 0.1 eV, by a median of 0.4 eV (19%) and up to 4.8, and the method says whether this case had those. No search annealed, so a lower form can still be missed, above all in a glass.", "notes": ["The defect's forces on r²SCAN's structure reach 0.7 eV/Å in PBEsol, so a relaxation of its own would lower that energy."], "conventions": "A formation energy exchanges atoms with H₂ molecules. Edges and peaks count from the Fermi level, and the near atoms' places from the defect, with z rising through the oxide from interface 1 to 2. The barrier runs from the Fermi level to the oxide's conduction edge. The bands' shift fades towards a far electrode because the two are shorted. The barrier's shift follows that of the bands back to the nearer interface, and a positive one raises the electrode's effective work function.", "formation_energy_eV": {"HSE06": 2.31, "LAK": 2.45, "r²SCAN": 2.29, "PBEsol": 1.96}, "electron_barrier_of_the_clean_interface_eV": {"HSE06": 1.96, "LAK": 1.81, "r²SCAN": 1.71, "PBEsol": 1.47}, "shift_of_that_barrier_eV": {"HSE06": 0.0, "LAK": -0.02, "r²SCAN": -0.02, "PBEsol": -0.02}, "agreement_of_the_functionals": {"formation_energy": "the same sign in all, with a spread of 0.49 eV, or 22% of its mean size", "shift_of_the_barrier": "within 0.02 eV of zero in all, with a spread of 0.02 eV"}, "relaxed_structure": {"r²SCAN": {"bonds_angstrom": {"H297": {"N89": 1.04, "Ti95": 1.92, "Ti92": 1.92, "Ti71": 1.97}}, "largest_move_of_a_host_atom_angstrom": {"within 5 Å": 0.2, "beyond": 0.04}, "near_atoms_angstrom": {"H297": [0.0, 0.0, 0.0], "N89": [-0.68, -0.5, 0.6], "Ti95": [1.55, -0.98, 0.57], "Ti92": [-0.37, 1.81, 0.55], "Ti71": [-0.7, -0.52, -1.76], "N88": [1.7, 1.22, 0.58], "N68": [1.38, -0.9, -1.58], "N59": [-0.36, 1.61, -1.57], "Ti70": [1.69, 1.19, -1.54], "Ti93": [-2.78, -0.03, 0.51], "Ti96": [-0.96, -2.65, 0.52], "Ti119": [-0.56, -0.45, 2.88], "N107": [-0.33, 1.61, 2.62], "N116": [1.42, -0.88, 2.65], "N60": [-2.72, -0.05, -1.59], "N69": [-0.97, -2.58, -1.6], "N80": [-2.41, 2.05, 0.58]}}}, "other_minima_without_the_electronic_search": {"r²SCAN": [{"eV_higher": 0.07, "bonded_to": "four Ti"}, {"eV_higher": 0.1, "bonded_to": "four Ti"}, {"eV_higher": 0.15, "bonded_to": "three Ti and one N"}]}, "electrons": {"HSE06": {"oxide_edges_nearest_the_defect_in_the_clean_stack_eV": {"valence": -3.72, "conduction": 1.96}, "bader_charges": {"H297": 0.2, "N89": -1.62, "Ti95": 1.84, "Ti92": 1.85, "Ti71": 1.77}, "their_changes_from_the_clean_stack": {"N89": 0.23, "Ti95": -0.05, "Ti92": -0.05, "Ti71": -0.05}, "spin_on_the_near_atoms_muB": 0.0, "shift_of_the_oxide's_bands_eV_by_distance_from_that_interface": {"4 Å": 0.01, "8 Å": 0.02, "11 Å": 0.03, "14 Å": 0.04, "17 Å": 0.04}}, "LAK": {"oxide_edges_nearest_the_defect_in_the_clean_stack_eV": {"valence": -2.99, "conduction": 1.81}, "bader_charges": {"H297": 0.18, "N89": -1.6, "Ti95": 1.88, "Ti92": 1.88, "Ti71": 1.81}, "their_changes_from_the_clean_stack": {"N89": 0.26, "Ti95": -0.05, "Ti92": -0.05, "Ti71": -0.05}, "spin_on_the_near_atoms_muB": 0.0, "shift_of_the_oxide's_bands_eV_by_distance_from_that_interface": {"4 Å": -0.01, "8 Å": -0.01, "11 Å": 0.0, "14 Å": 0.01, "17 Å": 0.02}}, "r²SCAN": {"oxide_edges_nearest_the_defect_in_the_clean_stack_eV": {"valence": -2.87, "conduction": 1.71}, "bader_charges": {"H297": 0.18, "N89": -1.58, "Ti95": 1.81, "Ti92": 1.81, "Ti71": 1.74}, "their_changes_from_the_clean_stack": {"N89": 0.22, "Ti95": -0.05, "Ti92": -0.05, "Ti71": -0.05}, "spin_on_the_near_atoms_muB": 0.0, "shift_of_the_oxide's_bands_eV_by_distance_from_that_interface": {"4 Å": -0.01, "8 Å": 0.0, "11 Å": 0.0, "14 Å": 0.01, "17 Å": 0.02}}, "PBEsol": {"oxide_edges_nearest_the_defect_in_the_clean_stack_eV": {"valence": -2.5, "conduction": 1.47}, "bader_charges": {"H297": 0.2, "N89": -1.53, "Ti95": 1.71, "Ti92": 1.71, "Ti71": 1.65}, "their_changes_from_the_clean_stack": {"N89": 0.17, "Ti95": -0.04, "Ti92": -0.05, "Ti71": -0.05}, "spin_on_the_near_atoms_muB": 0.0, "shift_of_the_oxide's_bands_eV_by_distance_from_that_interface": {"4 Å": -0.01, "8 Å": -0.01, "11 Å": 0.0, "14 Å": 0.01, "17 Å": 0.02}}}, "run_times": ["survey of an interstitial's places with the learned potential PET-MAD (297 atoms): 79 s on 16 vCPUs (AMD EPYC).", "search of the defect's forms with the learned potential PET-MAD (297 atoms): 268 s on 16 vCPUs (AMD EPYC).", "relaxation with r²SCAN, 9 runs (296 to 297 atoms): 136 to 512 s each on 16 vCPUs (AMD EPYC, Intel Xeon).", "single point with r²SCAN, 4 runs (296 to 297 atoms): 256 to 1,493 s each on 32 vCPUs (AMD EPYC).", "relaxations with a learned potential, and not DFT (297 atoms): 8 s on one shared H100.", "single point with HSE06, 2 runs (296 to 297 atoms): 221 to 265 s each on one H100.", "single point with LAK, 2 runs (296 to 297 atoms): 731 to 1,550 s each on 32 vCPUs (AMD EPYC).", "single point with PBEsol, 2 runs (296 to 297 atoms): 474 to 1,025 s each on 32 vCPUs (AMD EPYC)."]}